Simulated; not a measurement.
{"formula": "Cs2TeBr6", "space_group": "Fm-3m", "property": "relaxed structure and ground state", "method": {"name": "r²SCAN+D3", "program": "dft", "in_general": "The crystal is relaxed with density functional theory in a plane-wave PAW code, using r²SCAN+D3, with spin. That is r²SCAN, a meta-GGA functional, with the D3(BJ) correction for dispersion forces. DFT starts from a learned potential's guess (PET-MAD or PET-OMat) where that lies near the starting structure, and from the starting structure too where the guess goes far. A few collinear magnetic orders are tried wherever a moment survives, and the relaxation keeps the starting symmetry unless such an order lowers it. All this is at 0 K, for perfectly ordered crystals, without zero-point energy, spin–orbit coupling or a Hubbard U. D3 adds an attraction between pairs of atoms, whose strength goes by their elements and their numbers of neighbours. It is used with Becke–Johnson damping and without its three-body term. D4 has one, but its pair terms differ too, since they depend on charges and have other fitted numbers. In the binding between layers, chains or molecules, that difference outweighed the triples in about half of 38 crystals that we compared. For some elements the pairs' strength can change abruptly with the number of neighbours, which put steps of up to 75 meV per atom in the energies of their measured crystals as we scaled the cells. Such steps turned up with Cr, Mn, Fe, Co, Ni, Ge, Mo, Tc, Ru, Pd, In, Sn, W, Re, Tl and Pb, though seldom with some of them."}, "values": {"volume_Å3_per_atom": 36.26, "density_g_per_cm3": 4.44, "formation_energy_eV_per_atom": -1.252, "band_gap_eV": 2.16, "least_direct_gap_eV": 2.42, "magnetic_order": "none"}, "structure": {"cell": {"a": 10.929}, "sites": [["Cs", "8c", 0.25, 0.25, 0.25], ["Te", "4a", 0, 0, 0], ["Br", "24e", 0.2487, 0, 0]], "relaxed_in": "r²SCAN+D3", "starting_structure": "a measured one from the Crystallography Open Database", "before_relaxation": {"space_group": "Fm-3m", "cell": {"a": 10.873}, "sites": [["Cs", "8c", 0.25, 0.25, 0.25], ["Te", "4a", 0, 0, 0], ["Br", "24e", 0.2486, 0, 0]]}}, "measured": ["Measured at an unlisted temperature: a = 10.873 Å (Zeitschrift für Naturforschung B 42, 1273, 1987; COD 7222860). The relaxed volume is 1.6% larger. In the measured cell, the relaxed fractional coordinates put every atom within 0.01 Å of its measured place."], "notes_on_the_results": {"notes": ["Relaxed Cs₂TeBr₆: space group Fm-3m, 9 atoms in the primitive cell, 36.26 Å³ per atom, 4.44 g/cm³", "Neighbours: Cs has 12 Br at 3.86 Å [CsBr₁₂ cuboctahedron]. Te has 6 Br at 2.72 Å [TeBr₆ octahedron]. Br has 1 Te at 2.72 Å and 4 Cs at 3.86 Å.", "Formation energy: −1.252 eV per atom, from bcc Cs (space group Im-3m), trigonal Te (space group P3_121) and solid Br₂ (space group Cmce).", "Magnetism: no moments survive from a start with parallel spins.", "Band gap (r²SCAN+D3): 2.16 eV, indirect, from W to L. The least direct gap is 2.42 eV, at L."]}, "run_times": {"this_calculation": ["r²SCAN+D3 single point (9 atoms, 3×3×3 k-mesh, spin-polarised): 22 s on 4 vCPUs (Intel Xeon).", "r²SCAN+D3 relaxation, 2 runs (9 atoms): 13 s (5×5×5 k-mesh, 2 steps) and 37 s (3×3×3 k-mesh, 5 steps) on 4 vCPUs (Intel Xeon).", "r²SCAN+D3 single point with band energies, 2 runs (9 atoms, 3×3×3 k-mesh): 9 s (bands at 22 k-points) and 12 s (bands at 13 k-points) on 4 vCPUs (Intel Xeon).", "s-dftd3, D3 dispersion energies at several volumes (9 atoms): 1 s on 4 vCPUs (AMD EPYC).", "Together these used 6.3 vCPU-minutes."]}}